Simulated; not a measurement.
{"formula": "AcGeF7", "space_group": "P2_1/m", "property": "band gap", "method": {"name": "HSE06, without phonons or spin–orbit coupling, but for the values that name the coupling", "program": "dft"}, "notes": ["The change that spin–orbit coupling makes to the gap is from HSE06 made self-consistent with it.", "Coordinates of k are in the reciprocal axes of the conventional cell."], "structure": {"cell": {"a": 6.552, "b": 5.141, "c": 8.306, "beta": 101.94}, "sites": [["Ac", "2e", 0.1679, 0.25, 0.1834], ["Ge", "2e", 0.3026, 0.25, 0.7155], ["F", "2e", 0.2628, 0.25, 0.495], ["F", "2e", 0.3421, 0.25, 0.9379], ["F", "2e", 0.8911, 0.25, 0.9313], ["F", "4f", 0.1054, 0.0058, 0.7062], ["F", "4f", 0.4983, 0.5082, 0.2734]], "relaxed_in": "r²SCAN", "starting_structure": "a guess, made by putting other elements into another crystal's structure, and relaxing or resizing it with learned potentials"}, "values": {"band_gap_eV": 8.81, "gap_type": "indirect", "valence_top_at": "zone-boundary point k = (0.5, 0, 0)", "conduction_bottom_at": "Γ", "least_direct_gap_eV": 8.85, "least_direct_gap_at": "Γ", "band_gap_with_spin_orbit_eV": 8.81, "gap_type_with_spin_orbit": "indirect, but nearly direct", "least_direct_gap_with_spin_orbit_eV": 8.84}, "ground_state": {"method": "r²SCAN", "program": "dft", "energy_above_hull_meV_per_atom": 0, "band_gap_eV": 7.37, "band_gap_with_spin_orbit_eV": 7.37, "magnetic_order": "none"}, "notes_on_the_results": {"notes": ["The remaining notes are on the crystal's structure and ground state.", "The crystal's relaxation began in space group P2_1 with 18 atoms in the primitive cell, and ended within 0.03 Å of the higher symmetry of space group P2_1/m."], "on_the_method": {"known_error": "In our tests on 19 halides to which it gave over 6 eV, HSE06 was 2 eV narrower than the measured gap on average."}}, "run_times": {"this_property": ["HSE06 single point with band energies, 2 runs (18 atoms, 18 k-points): 14 s (bands at 6 k-points) and 81 s (bands at 1 k-point) on 16 vCPUs.", "HSE06+SOC single point with band energies (18 atoms, 18 k-points, bands at 1 k-point): 9.7 min on 32 vCPUs (Intel Xeon).", "Together these used 5.6 vCPU-hours."]}}